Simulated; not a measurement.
{"formula": "Mg4Ta2O9", "space_group": "P-3c1", "property": "orbital make-up of the electronic states", "method": {"name": "r²SCAN, with Löwdin's projections of the states", "program": "our DFT code", "known_error": "In our tests on 61 crystals, our DFT code and VASP agreed within 0.05 eV on a centre and 1 point on a share nine times in ten, but another choice of orbitals often changes a share by 10 to 60% of itself, and typically moves a centre by 0.1 eV, or by 0.3 for an early metal's d and 0.7 for a metal's p."}, "notes": ["Our DFT code projects the states on free atoms' orbitals, made orthogonal by Löwdin's method, and our own script averages over energy, so counts and shares are approximate.", "A shell's centre is the mean energy of the middle 80% of its filled states, over all its element's atoms, and its marks are the means around their 10% and 90% points. Its count includes its share of the bonds, so a formally empty shell has one too.", "What a shell has below the lowest energy that is counted, as in the 2s bands of N, O and F, is left out, so its count can be short.", "Energies are from the valence-band top, and states are counted down to −12 eV. A shell may have gaps between its marks, so its centre is a mean and needn't be a level. Weight in a distant band can pull a mark far out, and the centre too.", "The shares of the highest filled and the lowest empty state are means over any states that are degenerate with them. Those within 0.3 eV can differ, since a flatter band nearby can outweigh that state.", "The rest of the states lies in shells that aren't named, such as most elements' outer s, or in no orbital, as between the atoms. Most metals' empty p shells aren't projected on, so their neighbours' counts and shares take in part of that weight.", "These states are calculated without spin–orbit coupling, which would split Ta 5d.", "The remaining notes are on the crystal's structure and ground state.", "In a wide-gap oxide of Ti, V, Nb, Ta, Mo or W, the gap in r²SCAN is typically 0 to 15% below the measured edge of absorption, by our tests."], "structure": {"cell": {"a": 5.155, "c": 14.029}, "sites": [["Mg", "4d", "1/3", "2/3", 0.0162], ["Mg", "4d", "1/3", "2/3", 0.3094], ["Ta", "4c", 0, 0, 0.1427], ["O", "6f", 0.2885, 0, 0.25], ["O", "12g", 0.0287, 0.3467, 0.9153]], "relaxed_in": "r²SCAN", "starting_structure": "a measured one from the Crystallography Open Database"}, "values": {"filled_shells": {"Ta 5d": {"electrons_per_atom": 2.3, "centre_eV": -3.38, "lower_mark_eV": -4.5, "upper_mark_eV": -1.6}, "O 2p": {"electrons_per_atom": 5.2, "centre_eV": -1.93, "lower_mark_eV": -4.1, "upper_mark_eV": -0.4}}, "shares_within_0.3_eV_of_the_valence_band_top_percent": {"O 2p": 97, "Ta 5d": 1, "the rest": 2}, "shares_within_0.3_eV_of_the_conduction_band_bottom_percent": {"Ta 5d": 65, "O 2p": 23, "the rest": 12}, "shares_of_the_highest_filled_state_percent": {"O 2p": 98, "the rest": 1}, "shares_of_the_lowest_empty_state_percent": {"Ta 5d": 63, "O 2p": 19, "the rest": 18}}, "ground_state": {"method": "r²SCAN", "program": "our DFT code", "energy_above_hull_meV_per_atom": 0, "magnetic_order": "none"}, "run_times": {"this_property": ["Our DFT code, r²SCAN single point with density of states (30 atoms, 108 k-points, 676-point k-mesh for the density of states): 30 s on 16 vCPUs (Intel Xeon)."]}}